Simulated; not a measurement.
{"formula": "BiSc3N2", "space_group": "P6_3/mmc", "property": "plasma frequency and Fermi velocity", "method": {"name": "r²SCAN", "program": "The DFT code and BoltzTraP2 26.3.1", "known_error": "In our tests on 28 metals, its plasma frequencies missed the measured ones by 13% in the median and were mostly too high, most of all in the magnets Fe and FeSn, at 1.7 and 2.6 times the measured."}, "notes": ["BoltzTraP2 interpolated the bands from 4376 irreducible k-points. The sums over the Fermi surface are at 300 K, without spin–orbit coupling. The plasma frequency is Drude's, unscreened. All electrons are taken to have one mean free path λ, which isn't calculated. Correlations that make electrons heavier are left out."], "structure": {"cell": {"a": 3.321, "c": 19.421}, "sites": [["Bi", "2b", 0, 0, 0.25], ["Sc", "2a", 0, 0, 0], ["Sc", "4f", "1/3", "2/3", 0.1237], ["N", "4f", "1/3", "2/3", 0.5686]], "relaxed_in": "r²SCAN", "starting_structure": "a calculated one from the Open Quantum Materials Database"}, "values": {"plasma_frequency_eV": 4.81, "rms_fermi_velocity_1e5_m_per_s": 5.94, "resistivity_times_mean_free_path_1e-16_ohm_m2": 14.1, "lowest_plasma_frequency_eV": 2.65, "highest_plasma_frequency_eV": 5.58, "resistivity_times_mean_free_path_along_best_axis_1e-16_ohm_m2": 11.0, "resistivity_times_mean_free_path_along_worst_axis_1e-16_ohm_m2": 32.6}, "ground_state": {"method": "r²SCAN", "program": "dft", "energy_above_hull_meV_per_atom": 160, "magnetic_order": "none"}, "notes_on_the_results": {"notes": ["The plasma frequency is 5.58 eV in the ab plane and 2.65 along c, with a root mean square of 4.81. On their own k-mesh, these sums have 0.39 states per eV and atom at the Fermi level.", "The resistivity times λ is 11.0 × 10⁻¹⁶ Ω m² in the ab plane and 32.6 along c, with a harmonic mean of 14.1."]}, "run_times": {"this_property": ["r²SCAN single point with band energies (12 atoms, 288 k-points, bands at 48 k-points): 32 s on 4 vCPUs (Intel Xeon).", "r²SCAN single point with band energies, 12 runs (12 atoms, 288 k-points): from 7 s (bands at 132 k-points) to 71 s (bands at 1,459 k-points) on 16 vCPUs, summing to 5.3 min.", "BoltzTraP2, band interpolation and Boltzmann transport, 5 runs (12 atoms, 8 bands): from 8 s (132 irreducible k-points) to 25 s (1,680 irreducible k-points) on 4 vCPUs (Intel Xeon), summing to 60 s.", "BoltzTraP2, band interpolation and Boltzmann transport (12 atoms, 8 bands, 4,376 irreducible k-points): 1.8 min on 32 vCPUs (AMD EPYC).", "Together these used 2.5 vCPU-hours."]}}